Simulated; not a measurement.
{"formula": "SrHf(AsO4)2", "space_group": "C2/m", "property": "relaxed structure and formation energy", "method": {"name": "r²SCAN", "program": "dft", "known_error": "On oxides and halides in our tests, it missed measured formation enthalpies by 0.07 eV per atom and volumes by 1% on average. Its competing phases and elements may have used one too. Put on one zero, their energies agreed within 0.13 meV per atom in nine of ten, but about one magnetic run in fifty ended in another state."}, "notes": ["A learned potential took the relaxation's first steps, and DFT finished it. No distortion of lower symmetry was looked for, except any that an order of spins or orbitals brings, so the crystal may be unstable against one.", "The values with spin–orbit coupling rest on a further run, with no atom moved. All the others leave it out.", "The hull is built from a list of measured and predicted phases of these elements, in the same method. Most of those were relaxed by a learned potential and then loosely by DFT, which in a few left the potential's cell as it was.", "In our tests the cohesive energies of 22 transition metals missed by 0.4 eV per atom on average, and a compound carries its elements' errors in proportion.", "A label such as O1 counts that element's sites, in the structure's order.", "Through its 6 O, Sr shares edges with 2 Hf, and corners with 6 As. Through its 6 O, Hf shares edges with 2 Sr, and corners with 6 As. Through its 4 O, As shares corners with 3 Sr and 3 Hf.", "The formation energy is relative to fcc Sr (ferromagnetic in r²SCAN, unlike the real metal; the moments lower that metal by about 8 meV per Sr atom), hcp Hf, black As (not its usual form) and O₂ molecules.", "Our list of phases has no other structure of this formula, so none was compared.", "The gap in r²SCAN is typically 20 to 30% too narrow, by our tests."], "structure": {"cell": {"a": 8.433, "b": 5.583, "c": 7.578, "beta": 92.24}, "sites": [["Sr", "2a", 0, 0, 0], ["Hf", "2c", 0, 0, 0.5], ["As", "4i", 0.3667, 0, 0.7268], ["O", "4i", 0.2374, 0, 0.5525], ["O", "4i", 0.2939, 0, 0.9258], ["O", "8j", 0.0193, 0.2503, 0.296]], "relaxed_in": "r²SCAN", "before_relaxation": {"source": "a calculated one, made by putting other elements into a structure from the Materials Project or the Crystallography Open Database and relaxing it with the learned potential PET-OMat", "space_group": "C2/m", "cell": {"a": 8.643, "b": 5.649, "c": 7.647, "beta": 91.31}, "sites": [["Sr", "2a", 0, 0, 0], ["Hf", "2c", 0, 0, 0.5], ["As", "4i", 0.3609, 0, 0.7262], ["O", "4i", 0.2311, 0, 0.5542], ["O", "4i", 0.2887, 0, 0.9283], ["O", "8j", 0.0249, 0.249, 0.298]]}}, "values": {"formation_energy_eV_per_atom": -2.394, "energy_above_hull_meV_per_atom": 7, "cohesive_energy_eV_per_atom": 5.45, "band_gap_eV": 4.63, "gap_is_direct": true, "least_direct_gap_eV": 4.63, "density_g_per_cm3": 5.07, "volume_Å3_per_atom": 14.85, "magnetic_order": "none", "formation_energy_with_spin_orbit_eV_per_atom": -2.392, "band_gap_with_spin_orbit_eV": 4.63, "least_direct_gap_with_spin_orbit_eV": 4.63, "dimensions_of_bonding": 3, "is_polar": false, "nearest_neighbours_Å": {"As–O": 1.65, "Hf–O": 2.03, "Sr–O": 2.56}, "neighbours": {"Sr": "6 O (2 at 2.56 and 4 at 2.64 Å) [4 more O at 3.32 Å]", "Hf": "6 O (2 at 2.03 and 4 at 2.09 Å) [HfO₆ octahedron, angles 84 to 96°]", "As": "4 O (1 at 1.65, 1 at 1.68 and 2 at 1.71 Å) [AsO₄ tetrahedron, angles 106 to 118°]", "O1": "1 As at 1.68 Å and 1 Hf at 2.03 Å (As–O–Hf 140°)", "O2": "1 As at 1.65 Å and 1 Sr at 2.56 Å", "O3": "1 As at 1.71 Å, 1 Hf at 2.09 Å (As–O–Hf 133°) and 1 Sr at 2.64 Å"}, "shortest_distances_of_other_pairs_Å": {"Sr–Hf": 3.79}, "lowest_mixture_of_other_formulas": [{"formula": "SrHf4(AsO4)6", "space_group": "R-3", "share_of_atoms": 0.729, "formation_energy_eV_per_atom": -2.357, "structure_is_by_analogy": true}, {"formula": "Sr3(AsO4)2", "space_group": "R-3m", "share_of_atoms": 0.271, "formation_energy_eV_per_atom": -2.519, "structure_is_from": "the Materials Project"}], "energy_above_that_mixture_meV_per_atom": 7}, "notes_on_the_results": {"notes": ["No moments survive from a start with parallel spins.", "The band gap is direct, at the zone-boundary point k = (1, 0, 0). Here k is in the reciprocal axes of the conventional cell."]}, "run_times": {"relaxation_and_ground_state": ["The learned potential PET-MAD, first guess at the structure, which DFT may not use (12 atoms): 15 s on 4 vCPUs (Intel Xeon).", "r²SCAN single point, 3 runs (12 atoms): from 8 s (48 k-points) to 22 s (240 k-points) on 4 vCPUs (AMD EPYC), summing to 45 s.", "r²SCAN relaxation (12 atoms, 48 k-points, 6 steps): 23 s on 4 vCPUs (AMD EPYC).", "r²SCAN single point with band energies (12 atoms, 48 k-points, bands at 106 k-points): 9 s on 16 vCPUs (AMD EPYC).", "r²SCAN single point with band energies (12 atoms, 48 k-points, bands at 29 k-points): 11 s on 4 vCPUs (AMD EPYC).", "r²SCAN+SOC single point with band energies (12 atoms, 48 k-points, bands at 10 k-points): 10 s on 16 vCPUs (AMD EPYC).", "Together these used 11 vCPU-minutes."]}}